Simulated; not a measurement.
{"formula": "Y3ScO6", "space_group": "R-3", "property": "quasiparticle band gap", "method": {"name": "G₀W₀ from r²SCAN, without phonons or spin–orbit coupling, but for the values that name the coupling", "program": "dft", "known_error": "In our tests on 25 oxides such as SnO₂, CaO and LaAlO₃, G₀W₀ from r²SCAN missed 12 measured band gaps by 0.4 eV on average, either way, and lay 0.3 above 13 edges of absorption."}, "notes": ["For the gap with spin–orbit coupling, each band edge is moved as the coupling moves it in r²SCAN.", "Excitons absorb light below this gap: by some tens of meV in a covalent semiconductor, by up to several tenths of an eV in an oxide, and by 1 to 4 eV where molecular ions or separate groups, such as NO₂⁻ or VO₄³⁻, hold them.", "The DFT code gives the quasiparticle levels, and our own scripts extrapolate them in plane waves and k-points and interpolate them onto a denser mesh of k-points.", "Coordinates of k are in the reciprocal axes of the conventional cell."], "caution": "Some of these results are doubtful; see the notes after them.", "values": {"band_gap_eV": 6.8, "gap_type": "direct, or nearly so", "valence_top_at": "Γ", "conduction_bottom_at": "Γ", "least_direct_gap_eV": 6.8, "numerical_error_eV": 0.09, "quasiparticle_weight_at_valence_top": 0.77, "quasiparticle_weight_at_conduction_bottom": 0.84, "gap_between_the_same_states_in_r²SCAN_eV": 5.2, "gap_between_the_same_states_with_bare_exchange_eV": 14.7, "band_gap_with_spin_orbit_eV": 6.79, "least_direct_gap_with_spin_orbit_eV": 6.79}, "structure": {"cell": {"a": 9.444, "c": 10.956}, "sites": [["Y", "18f", 0.0412, 0.267, 0.2058], ["Sc", "3a", 0, 0, 0], ["Sc", "3b", 0, 0, 0.5], ["O", "18f", 0.0278, 0.1856, 0.8797], ["O", "18f", 0.0274, 0.2092, 0.4033]], "relaxed_in": "r²SCAN", "starting_structure": "a calculated one from the Materials Cloud three-dimensional crystals database, as copied in the data set Massive Atomic Diversity"}, "ground_state": {"method": "r²SCAN", "program": "dft", "energy_above_hull_meV_per_atom": 0, "band_gap_eV": 5.2, "magnetic_order": "none"}, "notes_on_the_results": {"notes": ["Other k-points, in another valley or along a flat band, lie so near an edge in energy that whether the gap is direct is too close to tell. Taken at face value, the valence band is 0.03 eV lower at the zone-boundary point k = (0.5, 0.5, 0) than at Γ.", "On 16 k-points, with the screening and the empty bands cut off at 100 eV, G₀W₀'s gap is an unconverged 6.25 eV. Extrapolating the mesh, from 8 and 16 points, changes that by −0.01 eV. Extrapolating the basis, by runs with harder PAW files and cutoffs of up to 260 eV on a coarser mesh, and by a remainder that is fitted to higher cutoffs in small cells, changes it by +0.56 eV. The numerical error is about ±0.09 eV, mostly from the basis.", "Spin–orbit coupling changes r²SCAN's gap by under 0.02 eV."]}, "run_times": {"this_property": ["G₀W₀@r²SCAN quasiparticle energies with their ground state, 3 runs (20 atoms): from 24 s (4 k-points, 720 bands, 100 eV screening cutoff) to 54 s (2×2×2 k-mesh, 720 bands, 100 eV screening cutoff) on 4 vCPUs (Intel Xeon), summing to 2.1 min.", "G₀W₀@r²SCAN quasiparticle energies with their ground state, 3 runs (20 atoms): from 17 s (4 k-points, 1,437 bands, 165 eV screening cutoff) to 76 s (4 k-points, 2,765 bands, 260 eV screening cutoff) on 16 vCPUs, summing to 1.9 min.", "r²SCAN single point with band energies (20 atoms, 54 k-points, bands at 1 k-point): 8 s on 4 vCPUs (Intel Xeon 6975P-C).", "r²SCAN+SOC single point with band energies (20 atoms, 54 k-points, with a search for the band edges over many further k-points): 17 s on 16 vCPUs (AMD EPYC).", "Together these used 44 vCPU-minutes."]}}